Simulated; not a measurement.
{"step": "CHNC* → CH* + CN*", "face": "Ir(111)", "about": "Part of a network of reactions for the thermal atomic layer deposition of Ir on itself. The slab was cut from the crystal at rev-vdW-DF2's lattice (a = 3.859 Å), and is 11.1 Å thick, with its lowest 67% of atoms held. In rev-vdW-DF2's tests of this slab with Cl, CO and an adatom, a finer k-mesh than the energies' moved an energy of adsorption by up to 0.02 eV (1.0%), a wider cell (where the site was the same) by 0.05 eV (2.3%), and more held layers by 0.06 eV (2.9%), where the percentages are of those energies' mean size.", "method": "Plane-wave PAW DFT in our DFT code. rev-vdW-DF2 made the structures and vibrations, from starts that learned potentials proposed, and r²SCAN+rVV10, optB88-vdW and RPBE are single points on those structures. optB88-vdW is close kin to rev-vdW-DF2, so their agreement shows little, and RPBE has no dispersion, so it binds large fragments too weakly. A star marks what is adsorbed. Each fragment is alone in its cell on a clean face, where a film that grows is crowded and rough. Energies are electronic, with no zero-point energy unless they say so. The slab is Ir96, with its lowest 64 atoms held, in a cell of 1.03 nm² by 27.5 Å, with a dipole correction. Its k-mesh is 2×2 shifted for structures and 3×3 shifted for energies, which are extrapolated from a Gaussian smearing of 0.2 eV. Each energy had a search for lower electronic states. rev-vdW-DF2's also tested for a magnet, and the other methods have spin only where it found one. Wavenumbers are with the slab held still, so by the reduced mass the stretch of a bond to one of its atoms is too low, by up to about half where that atom is much the lighter. Reactants and products are each at their lowest found, and apart, from runs that aren't among those timed here. Atoms count as bonded within 1.22 times the sum of their covalent radii plus 0.1 Å, and hollows of different stacking aren't told apart.", "search": "The learned potential PET-MAD began 18 scans and 40 guesses with the bonds half made, and refined the lowest, which it also tried at 24 other places. Another learned potential climbed from 32 copies of the lowest tops. DFT tried 4 of the lowest paths, and a lower one may exist. Moves between sites and conformers are taken to be faster than the step. One calculator jumped between all these structures, which is the likely cause of any warning on its trajectory's energy.", "known_errors": ["Against 15 barriers of small molecules on Ru, Rh, Ir and NiAl, derived from measurements (three are those of functionals that match molecular beams, one of them RPBE), the mean absolute error was 0.41 eV (46% of the mean size) in rev-vdW-DF2, 0.50 (55%) in r²SCAN+rVV10, 0.35 (39%) in optB88-vdW and 0.16 (18%) in RPBE. On average rev-vdW-DF2 put the 7 from the gas 0.56 eV (77%) too low, the 5 splittings on the surface 0.29 eV (31%) too low and the 3 recombinations 0.28 eV (22%) too high. In rev-vdW-DF2, 29 differences between them of over 0.2 eV (0.87 on average) were 58% off, and 86% had the right sign. So rev-vdW-DF2 missed our pass mark (0.2 eV and 25%, with differences under 50% off and 85% right in sign). RPBE met it. Trends between faces are barely tested. No measured case had a halogen, a precursor or a large ligand, or was on Mo or a silicide.", "A random 162 steps were searched again on PET-MAD alone, about three times as hard and from another seed. In rev-vdW-DF2 its top was over 0.1 eV lower (about 14% of a typical barrier) in 24, and that much higher in 11. Only 10 of the lower ones were converged saddles that lead to the products, and those were at most 0.5 eV lower.", "As a test of the program alone, VASP made r²SCAN+rVV10 single points on the same structures for 1099 steps of smaller fragments without spin. Its barriers differed from our DFT code's by a mean 0.004 eV (0.6% of their mean size), and by at most 0.03."], "outcome": "The top is a saddle that was converged on DFT's forces, with a negative curvature along its mode. DFT relaxations from its two sides gave the structures before and after it. Those could stop at 0.05 eV/Å, so either may be a shelf and no true minimum.", "top_above_the_reactants_eV": {"rev-vdW-DF2": 0.76, "r²SCAN+rVV10": 0.71, "optB88-vdW": 0.82, "RPBE": 0.89, "range": "0.18 eV, 23% of their mean size (0.11 eV without RPBE)"}, "reaction_energy_eV": {"rev-vdW-DF2": -0.62, "r²SCAN+rVV10": -0.79, "optB88-vdW": -0.62, "RPBE": -0.58, "range": "0.21 eV, 32% of their mean size (0.17 eV without RPBE)", "signs": "agree"}, "rates": {"about": "By transition-state theory, at kT/h over the highest in free energy of the top and the two sides, with no tunnelling, diffusion or count of equivalent paths. Where two fragments meet, a constant is per site, and is to be multiplied by both coverages. The adsorbate's atoms vibrate harmonically on a rigid slab, with imaginary modes and those under 50 cm⁻¹ raised to that, which understates the entropy of what is loosely bound.", "°C": [200, 300, 400], "forward": {"rev-vdW-DF2_zero_point_change_to_the_top_eV": -0.07, "rev-vdW-DF2_prefactor_over_the_top_at_300_°C_per_s": "4.6e+12", "log10_rate_constant_per_s": {"rev-vdW-DF2": [5.3, 6.7, 7.6], "r²SCAN+rVV10": [5.9, 7.1, 8.0], "optB88-vdW": [4.6, 6.0, 7.1], "RPBE": [3.8, 5.4, 6.6], "range": [2.1, 1.7, 1.4], "range_without_RPBE": [1.3, 1.1, 0.9]}}, "backward": {"rev-vdW-DF2_zero_point_change_to_the_top_eV": -0.02, "rev-vdW-DF2_prefactor_over_the_top_at_300_°C_per_s": "1.6e+12", "log10_rate_constant_per_s": {"rev-vdW-DF2": [-2.3, 0.2, 2.0], "r²SCAN+rVV10": [-3.6, -0.8, 1.1], "optB88-vdW": [-3.0, -0.4, 1.5], "RPBE": [-3.3, -0.6, 1.3], "range": [1.3, 1.0, 0.9], "range_without_RPBE": [1.3, 1.0, 0.9]}}}, "in_rev-vdW-DF2": {"apart": {"CHNC*": "C to 3 Ir; C to 1 Ir", "CH*": "C to 3 Ir", "CN*": "C to 2 Ir; N to 1 Ir"}, "along_the_path": {"before": {"eV_against_the_top_on_the_structures_mesh": -0.62, "parting_N2–C3_Å": 1.4, "bonded": "C to 3 Ir; N to 1 Ir; C to 2 Ir"}, "top": {"eV_against_the_top_on_the_structures_mesh": 0.0, "parting_N2–C3_Å": 1.86, "bonded": "C to 3 Ir (×2); N to 1 Ir"}, "after": {"eV_against_the_top_on_the_structures_mesh": -1.12, "parting_N2–C3_Å": 3.14, "bonded": "C to 3 Ir (×2); N to 2 Ir"}}, "at_the_top": {"bonds_to_the_slab_Å": {"C1–Ir(s)": [2.02, 2.08, 2.2], "N2–Ir(s)": [2.2], "C3–Ir(s)": [1.97, 2.08, 2.39]}, "own_bonds_Å": {"C1–N2": 1.28, "N2–C3": 1.86, "C3–H4": 1.09}, "bader_charge_e": -0.71, "bader_charges_e": {"C1": 0.31, "N2": -0.9, "C3": -0.25, "H4": 0.13}, "work_function_eV": {"clean": 5.75, "with_it": 5.68}, "d_band_centre_of_the_bonded_atoms_when_clean_eV": -2.13, "largest_move_of_a_slab_atom_Å": 0.22, "wavenumbers_cm-1": "545i 245 275 360 416 431 473 609 719 964 1377 3045", "structure_Å": "C1 0.00 0.00 1.37; N2 -0.92 0.41 2.16; C3 -2.58 -0.08 1.51; H4 -3.12 0.15 2.43; Ir(s) 0.06 -1.53 0.05; Ir(s) -1.50 1.03 0.13; Ir(s) 1.38 0.90 0.10; Ir(s) -2.75 -1.47 0.12; Ir(s) -4.18 0.93 0.04"}}, "run_times": ["a search for a fragment's poses with the learned potential PET-MAD (100 atoms): 392 s on 16 vCPUs (AMD EPYC).", "a search for a step's saddles with the learned potential PET-MAD (100 atoms): 825 s on 16 vCPUs (AMD EPYC).", "rev-vdW-DF2 search for a saddle and its ends in our DFT code, with the learned potential PET-MAD choosing the steps, 2 runs (100 atoms): 909 to 1,834 s each on 16 vCPUs (AMD EPYC).", "rev-vdW-DF2 relaxation of a slab in our DFT code (96 atoms): 58 s on 16 vCPUs (AMD EPYC).", "rev-vdW-DF2 single point on a slab in our DFT code, with a search for lower electronic states, 3 runs (96 to 100 atoms): 30 to 654 s each on 16 vCPUs (AMD EPYC).", "r²SCAN+rVV10 single point on a slab in our DFT code, with a search for lower electronic states, 2 runs (96 to 100 atoms): 206 to 363 s each on 16 vCPUs (AMD EPYC).", "optB88-vdW single point on a slab in our DFT code, with a search for lower electronic states, 2 runs (96 to 100 atoms): 52 to 142 s each on 16 vCPUs (AMD EPYC).", "RPBE single point on a slab in our DFT code, with a search for lower electronic states, 2 runs (96 to 100 atoms): 39 to 101 s each on 16 vCPUs (AMD EPYC).", "searches for saddles and their ends with a learned potential, and not DFT (100 atoms): 10 s on one shared H100.", "rev-vdW-DF2 force constants of an adsorbate by finite differences in our DFT code (100 atoms): 794 s on 16 vCPUs (AMD EPYC)."]}